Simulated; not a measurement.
{"formula": "Sr4Au", "space_group": "Pm-3m", "property": "Bader charges", "method": {"name": "r²SCAN, with Bader's analysis of the density", "program": "our DFT code", "known_error": "In our tests on over 100 crystals, our DFT code's and VASP's mean charges of an element differed by 0.01 e in the median, and by about 0.3 e at most, in perchlorates, where our DFT code's match a calculation with all the electrons."}, "notes": ["Sites are numbered by element in the order of the structure's list, and are given only where an element's atoms differ by 0.05 e or more.", "A Bader charge is not an oxidation state: in a salt it's usually smaller, and in an alloy it also counts how the atoms share the space.", "Our own script averages the atoms' charges, and gives any maximum of the density on a bond between two like atoms of a non-metal or metalloid to those atoms.", "Electrons between the atoms, as in an electride, count as an atom's unless the density has a maximum there.", "The values leave out spin–orbit coupling."], "values": {"mean_charges_e": {"Sr": 0.63, "Au": -2.52}, "charges_of_unlike_sites_e": {"Sr1": -0.35, "Sr2": 0.96}, "mean_basin_volumes_Å3": {"Sr": 43.8, "Au": 64.3}}, "structure": {"cell": {"a": 6.208}, "sites": [["Sr", "1a", 0, 0, 0], ["Sr", "3c", 0, 0.5, 0.5], ["Au", "1b", 0.5, 0.5, 0.5]], "relaxed_in": "r²SCAN", "starting_structure": "a calculated one from the Alexandria database"}, "ground_state": {"method": "r²SCAN", "program": "our DFT code", "energy_above_hull_meV_per_atom": 8, "magnetic_order": "none"}, "run_times": {"this_property": ["Our DFT code, r²SCAN single point with Bader charges (5 atoms, 500 k-points): 9 s on 4 vCPUs (AMD EPYC)."]}}